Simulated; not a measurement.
{"formula": "YAu3Si2", "space_group": "C2/m", "property": "surface energy and work function", "of": {"face": "(0 0 1)", "termination": "Au, with Au at 0.27 Å and Si at 0.61 Å beneath it as cut"}, "method": {"name": "r²SCAN on a slab", "program": "dft", "known_error": "In our r²SCAN tests, work functions were 0.2 eV too low on average and up to 0.7 (37 faces of 16 crystals), and five elements' mean surface energies within 21% of measurement; compounds' are untested."}, "notes": ["The surface stress is rough: in our test on one face of a metal, it went from 0.8 to 1.9 N/m with the mesh and the thickness.", "The cut breaks 14.7 Au–Au (2.97 to 3.07 Å), 5.9 Au–Si (2.54 Å) and 2.9 Y–Au (3.68 Å) bonds per nm², besides 11.8 Au–Si (3.02 Å) contacts, for the two new faces together.", "The slab is bare and stoichiometric. A learned potential (PET-OMat) chose its cut and starting positions, from which r²SCAN relaxed it. A reconstruction may have been missed, and no other thickness was tried.", "The values leave out spin–orbit coupling."], "values": {"surface_energy_J_per_m2": 0.86, "work_function_eV": 4.55, "tensile_surface_stress_averaged_over_directions_N_per_m": -0.6, "outer_atoms_move_out_from_slab_middle_A": {"Au": -0.06}}, "structure": {"cell": {"a": 15.784, "b": 4.306, "c": 7.372, "beta": 115.23}, "sites": [["Y", "4i", 0.1479, 0, 0.0725], ["Au", "4i", 0.0453, 0, 0.3577], ["Au", "4i", 0.3185, 0, 0.6018], ["Au", "4i", 0.3681, 0, 0.2412], ["Si", "4i", 0.1891, 0, 0.6927], ["Si", "4i", 0.4914, 0, 0.8355]], "relaxed_in": "r²SCAN", "starting_structure": "a calculated one from the Alexandria database", "slab": {"atoms": 24, "thickness_A": 13.3, "surface_cell": {"a": 4.31, "b": 8.18, "gamma": 74.7}}}, "ground_state": {"method": "r²SCAN", "program": "dft", "energy_above_hull_meV_per_atom": 27, "magnetic_order": "none"}, "run_times": {"this_property": ["The learned potential PET-OMat, first guess at the structure, which DFT may not use (12 atoms): 12 s on 4 vCPUs (AMD EPYC).", "The learned potential PET-OMat, screening and relaxations of candidate slabs, 3 runs (at most 112 atoms): from 46 s (1 face) to 4.2 min (15 faces) on 16 vCPUs (Intel Xeon), summing to 5.9 min.", "r²SCAN relaxation in a fixed cell, 4 runs (cell with vacuum): from 45 s (24 atoms, 45 k-points, 7 steps) to 1.8 min (60 atoms, 15 k-points, 9 steps) on 16 vCPUs (Intel Xeon), summing to 4.5 min.", "r²SCAN single point, 7 runs: from 40 s (24 atoms, 104 k-points, cell with vacuum) to 2.1 min (60 atoms, 32 k-points, cell with vacuum) on 16 vCPUs (Intel Xeon), summing to 8.8 min.", "Together these used 5.1 vCPU-hours.", "These runs were for 4 cuts of its faces together."]}}